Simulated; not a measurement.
{"formula": "BaPtAs", "space_group": "P2_13", "property": "Seebeck coefficient against doping and temperature", "of": {"carriers": "electrons"}, "method": {"name": "Boltzmann equation at a constant relaxation time, on HSE06's bands with spin–orbit coupling, as our own script fitted them to its levels and r²SCAN's", "program": "The DFT code and BoltzTraP2 26.3.1", "known_error": "In our tests on five undoped semimetals at 300 K, it had the wrong sign in two, and missed the measured coefficients by 8 to 79 μV/K, while it gave another, Fe₂VAl, a false gap of about 1 eV. In later tests with the DFT code on ScAs and WSi₂, whose bands overlap by over 1 eV, it had the right signs, and missed their small coefficients by up to 7 μV/K. Our only test on a doped crystal whose bands overlap by over 0.1 eV in r²SCAN was Cu₃SbSe₄, which is really a semiconductor, and there it missed measured coefficients by up to 370 μV/K."}, "notes": ["BoltzTraP2 interpolated the bands from 569 k-points that symmetry leaves distinct, and misses further points near the edges by about 4 meV.", "Each mass is that of one parabolic band with as many electrons and the same conductivity or Seebeck coefficient. Those are of the electrons alone, and count the undoped crystal's own among them.", "While one sign of carrier conducts, the coefficient depends on how the relaxation time changes with energy, and not on its length. The second set of values has scattering in proportion to the density of states, which in doped crystals missed measurements by more, nearly always falling short, and sometimes had the wrong sign. Among undoped semimetals it had the measured sign in CoSi, NbP, NbAs, TaAs and ScAs, but on r²SCAN's bands not in Fe₂VAl.", "Doping only moves the Fermi level in the static crystal's bands, which is crude at 10²¹ per cm³. Phonon drag and polarons are left out, and whether the crystal can be so doped or so heated isn't calculated."], "caution": "Some of these results are doubtful; see the notes after them.", "values": {"net_doping_per_cm3": [1e+18, 1e+19, 1e+20, 1e+21], "seebeck_coefficient_microvolt_per_K": {"300 K": [21, 21, 17, -29], "600 K": [13, 13, 8, -38], "900 K": [-4, -4, -7, -38]}, "seebeck_coefficient_with_scattering_by_density_of_states_microvolt_per_K": {"300 K": [-27, -27, -26, 0], "600 K": [-28, -28, -27, -8], "900 K": [-28, -28, -27, -15]}, "conductivity_over_relaxation_time_1e18_per_ohm_m_s": {"300 K": [40, 40, 39, 46], "600 K": [44, 44, 44, 50], "900 K": [49, 49, 49, 54]}, "undoped_seebeck_coefficient_microvolt_per_K": {"300 K": 21, "600 K": 13, "900 K": -4}, "undoped_seebeck_coefficient_with_scattering_by_density_of_states_microvolt_per_K": {"300 K": -27, "600 K": -28, "900 K": -28}, "undoped_conductivity_over_relaxation_time_1e18_per_ohm_m_s": {"300 K": 40, "600 K": 44, "900 K": 49}, "undoped_carriers_of_each_sign_per_cm3": {"300 K": 3.3e+20, "600 K": 4.5e+20, "900 K": 6.4e+20}, "fermi_level_above_the_conduction_band_bottom_eV": {"300 K": [0.39, 0.39, 0.4, 0.53], "600 K": [0.4, 0.4, 0.41, 0.52], "900 K": [0.41, 0.42, 0.42, 0.51]}, "conductivity_mass_in_electron_masses": {"300 K": [0.45, 0.45, 0.47, 0.64], "600 K": [0.52, 0.52, 0.54, 0.68], "900 K": [0.62, 0.62, 0.63, 0.75]}, "seebeck_mass_in_electron_masses": {"300 K": [0.7, 0.71, 0.74, 1.3], "600 K": [0.85, 0.85, 0.88, 1.2], "900 K": [0.98, 0.98, 1.0, 1.2]}, "highest_power_factor_over_relaxation_time_1e10_W_per_m_K2_s": {"300 K": 3.9, "600 K": 7.1, "900 K": 7.8}, "doping_at_that_power_factor_per_cm3": {"300 K": 1e+21, "600 K": 1e+21, "900 K": 1e+21}, "seebeck_coefficient_at_that_power_factor_microvolt_per_K": {"300 K": -29, "600 K": -38, "900 K": -38}, "overlap_of_these_bands_eV": 0.53}, "structure": {"cell": {"a": 6.728}, "sites": [["Ba", "4a", 0.1132, 0.1132, 0.1132], ["Pt", "4a", 0.4034, 0.4034, 0.4034], ["As", "4a", 0.8287, 0.8287, 0.8287]], "relaxed_in": "r²SCAN+rVV10", "starting_structure": "a calculated one from the Materials Project"}, "ground_state": {"method": "r²SCAN+rVV10", "program": "dft", "energy_above_hull_meV_per_atom": 0, "magnetic_order": "none"}, "notes_on_the_results": {"notes": ["The bands are r²SCAN's, corrected by a fit to HSE06's own levels at 46 k-points. Near the edges the fit misses a point that is left out of it by about 7 meV, on average.", "The bands have an overlap of 0.53 eV, against an overlap of 0.46 eV in r²SCAN with spin–orbit coupling. A narrow gap or an overlap can change much with the method, and these results with it.", "Within 0.3 eV of their bottom, the conduction bands have minima at R (one valley, shared by 2 bands) and at Γ (one valley, 0.26 eV higher). Valleys with a barrier of under 15 meV between them count as one.", "If the real crystal has a gap, even HSE06 may leave it too narrow or closed, since the structure was relaxed without one, which can move the bonds that set it.", "The undoped crystal's own electrons and holes change the coefficient by 10 μV/K or more up to 10²⁰ per cm³ at 300 K, up to 10²¹ at 600 K and up to 10²¹ at 900 K, and the second set's often at heavier doping and lower temperature too. Those values, of which some even have their sign reversed, hang on the overlap, and on giving electrons and holes the same relaxation time.", "The undoped values hang on the overlap, and the coefficient above all on the assumption that electrons and holes have the same relaxation time. At 300 and 600 K the two sets disagree even in its sign, so the bands alone don't settle it.", "The highest power factor is sought among the dopings of 10¹⁷ to 10²¹ per cm³ that give the coefficient the carriers' own sign, and leave the Fermi level within 0.5 eV of the overlap. At 300, 600 and 900 K it is still rising at one of those limits. At 300, 600 and 900 K its coefficient is under 100 μV/K in size, so the carriers' own conduction of heat would leave a poor thermoelectric.", "The remaining notes are on the crystal's structure and ground state.", "Only estimates put some other structures of this formula higher, so one may still be lower. They rest partly on a stored DFT result in the DFT code's r²SCAN, shifted by a fit to the scale of the DFT code's r²SCAN+rVV10, and partly on a structure that a learned potential relaxed, and DFT didn't."]}, "run_times": {"this_property": ["r²SCAN single point, 2 runs (12 atoms): 16 s (32 k-points) and 66 s (432 k-points) on 4 vCPUs (AMD EPYC).", "r²SCAN single point with band energies, 2 runs (12 atoms, 128 k-points): 20 s (bands at 58 k-points) and 26 s (bands at 163 k-points) on 16 vCPUs (AMD EPYC).", "r²SCAN single point with band energies, 2 runs (12 atoms, 128 k-points): 39 s (bands at 10 k-points) and 41 s (bands at 12 k-points) on 4 vCPUs (AMD EPYC).", "r²SCAN+SOC single point with band energies, 12 runs (12 atoms, 250 k-points): from 33 s (bands at 4 k-points) to 1.8 min (bands at 83 k-points) on 16 vCPUs (AMD EPYC), summing to 15 min.", "Gaussian-process model of a hybrid's correction to the bands, 4 runs: 3 to 4 s each on 4 vCPUs (AMD EPYC), summing to 13 s.", "HSE06+SOC single point with band energies, 7 runs (12 atoms, 3×3×3 k-mesh, bands at 6 k-points, light settings): 4.2 to 5.1 min each on 32 vCPUs (AMD EPYC), summing to 33 min.", "BoltzTraP2, band interpolation and Boltzmann transport (12 atoms, 24 bands, 569 irreducible k-points): 10 s on 4 vCPUs (AMD EPYC).", "BoltzTraP2, band interpolation and search for valleys (12 atoms, 24 bands, 569 irreducible k-points): 8 s on 4 vCPUs (AMD EPYC).", "Together these used 22 vCPU-hours."]}}